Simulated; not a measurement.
{"formula": "Mn2Al3", "space_group": "I4/mmm", "property": "orbital make-up of the electronic states", "method": {"name": "r²SCAN, with Löwdin's projections of the states", "program": "our DFT code", "known_error": "In our tests on 61 crystals, our DFT code and VASP agreed within 0.05 eV on a centre and 1 point on a share nine times in ten, but another choice of orbitals often changes a share by 10 to 60% of itself, and typically moves a centre by 0.1 eV, or by 0.3 for an early metal's d and 0.7 for a metal's p."}, "notes": ["Our DFT code projects the states on free atoms' orbitals, made orthogonal by Löwdin's method, and our own script averages over energy, so counts and shares are approximate.", "A shell's centre is the mean energy of the middle 80% of its filled states, over all its element's atoms, and its marks are the means around their 10% and 90% points. Its count includes its share of the bonds, so a formally empty shell has one too.", "Energies are from the Fermi level, and states are counted down to −12 eV, or −17 for Al 3p. A shell may have gaps between its marks, so its centre is a mean and needn't be a level. Weight in a distant band can pull a mark far out, and the centre too.", "Densities of states are of both spins, and are converged to about 5%, except beside narrow peaks and in dips. Those at the Fermi level are averaged over about 0.1 eV, so beside a steep edge they take in its tail.", "The rest of the states lies in shells that aren't named, such as most elements' outer s, or in no orbital, as between the atoms. Most metals' empty p shells aren't projected on, so their neighbours' counts and shares take in part of that weight.", "The remaining notes are on the crystal's structure and ground state.", "r²SCAN can give a metal moments that are too large, or that the real one lacks, and can choose the wrong order.", "r²SCAN's large moments on Mn made several metals' volumes over 5% too large in our tests."], "caution": "The crystal's structure or ground state is in some doubt; see the notes after the results.", "structure": {"cell": {"a": 2.774, "c": 18.455}, "sites": [["Mn", "4e", 0, 0, 0.4026], ["Al", "2a", 0, 0, 0], ["Al", "4e", 0, 0, 0.1927]], "relaxed_in": "r²SCAN", "starting_structure": "a calculated one from the Alexandria database"}, "values": {"filled_shells": {"Mn 3d": {"electrons_per_atom": 5.8, "centre_eV": -2.39, "lower_mark_eV": -4.3, "upper_mark_eV": -0.7}, "Al 3p": {"electrons_per_atom": 2.3, "centre_eV": -3.95, "lower_mark_eV": -8.1, "upper_mark_eV": -0.8}}, "states_at_the_fermi_level_per_eV_per_atom": 0.34, "mean_states_per_eV_per_atom_in_ranges_from_the_fermi_level": {"−1.5 to 0 eV": 0.57, "−0.3 to 0 eV": 0.39, "0 to 0.3 eV": 0.31, "0 to 1.5 eV": 0.52}, "shares_at_the_fermi_level_percent": {"Mn 3d": 55, "Al 3p": 31, "the rest": 14}, "states_at_the_fermi_level_per_eV_per_atom_of_its_element": {"Mn 3d": 0.47, "Al 3p": 0.18}}, "ground_state": {"method": "r²SCAN", "program": "our DFT code", "energy_above_hull_meV_per_atom": 35, "magnetic_order": "antiferromagnetic"}, "notes_on_the_results": {"notes": ["Within 1.5 eV of the Fermi level the density of states, per eV and atom and averaged over about 0.1 eV, is highest (1.05) at +1.20 eV. Within 1.5 eV of the Fermi level it is lowest (0.26) at +0.50 eV.", "The remaining notes are on the crystal's structure and ground state.", "The crystal's relaxation moved far from the starting structure."]}, "run_times": {"this_property": ["Our DFT code, r²SCAN single point with density of states (10 atoms, 507 k-points, 2,304-point k-mesh for the density of states, spin-polarised): 31 s on 16 vCPUs (AMD EPYC)."]}}